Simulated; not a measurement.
{"formula": "AgReCl6", "space_group": "R-3", "property": "relaxed structure and formation energy", "method": {"name": "r²SCAN", "program": "dft", "known_error": "On oxides and halides in our tests, it missed measured formation enthalpies by 0.07 eV per atom and volumes by 1% on average. Its competing phases and elements may have used any of our builds. Put on one zero, their energies agreed within 0.13 meV per atom in nine of ten, but about one magnetic run in fifty ended in another state."}, "notes": ["A learned potential took the relaxation's first steps, and DFT finished it. No distortion of lower symmetry was looked for, except any that an order of spins or orbitals brings, so the crystal may be unstable against one.", "The values with spin–orbit coupling rest on a further run, with no atom moved and the spins started along c. All the others leave it out.", "The hull is built from a list of measured and predicted phases of these elements, in the same method. Most of those were relaxed by a learned potential and then loosely by DFT, which in a few left the potential's cell as it was.", "In our tests the cohesive energies of 22 transition metals missed by 0.4 eV per atom on average, and a compound carries its elements' errors in proportion.", "The states at the Fermi level are averaged over about 0.1 eV.", "The formation energy is relative to fcc Ag, hcp Re and Cl₂ molecules.", "Our list of phases has no other structure of this formula, so none was compared.", "Without a U, r²SCAN can turn an insulating oxide or halide with moments into a metal.", "The magnetic orders were compared without spin–orbit coupling, which is strong on Re, and can change which is lowest.", "r²SCAN can give a metal moments that are too large, or that the real one lacks, and can choose the wrong order."], "caution": "Some of these results are doubtful; see the notes after them.", "values": {"formation_energy_eV_per_atom": -0.774, "energy_above_hull_meV_per_atom": 0, "cohesive_energy_eV_per_atom": 3.05, "band_gap_eV": 0.0, "states_at_fermi_level_per_eV_per_atom": 0.47, "unenhanced_sommerfeld_coefficient_mJ_per_K2_per_mol_of_atoms": 1.1, "density_g_per_cm3": 4.47, "volume_Å3_per_atom": 23.55, "magnetic_order": "ferromagnetic", "kind_of_order_is_decided_in_this_method": true, "net_moment_μB_per_formula_unit": 2.0, "formation_energy_with_spin_orbit_eV_per_atom": -0.77, "band_gap_with_spin_orbit_eV": 0.0, "states_at_fermi_level_with_spin_orbit_per_eV_per_atom": 0.37, "dimensions_of_bonding": 3, "is_polar": false, "nearest_neighbours_Å": {"Re–Cl": 2.32, "Ag–Cl": 2.7}, "neighbours": {"Ag": "6 Cl at 2.70 Å [AgCl₆ octahedron]", "Re": "6 Cl at 2.32 Å [ReCl₆ octahedron]", "Cl": "1 Re at 2.32 Å and 1 Ag at 2.70 Å (Re–Cl–Ag 131°)"}, "lowest_mixture_of_other_formulas": [{"formula": "ReCl5", "space_group": "P2_1/c", "share_of_atoms": 0.6, "formation_energy_eV_per_atom": -0.8, "structure_is_from": "the Materials Project"}, {"formula": "Ag2ReCl6", "space_group": "R-3", "share_of_atoms": 0.225, "formation_energy_eV_per_atom": -0.787, "structure_is_from": "the Materials Project"}, {"formula": "Ag3Cl4", "space_group": "P-1", "share_of_atoms": 0.175, "formation_energy_eV_per_atom": -0.626, "structure_is_by_analogy": true}], "energy_above_that_mixture_meV_per_atom": -8}, "structure": {"cell": {"a": 6.181, "c": 17.08}, "sites": [["Ag", "3a", 0, 0, 0], ["Re", "3b", 0, 0, 0.5], ["Cl", "18f", 0.0196, 0.3176, 0.422]], "relaxed_in": "r²SCAN", "before_relaxation": {"source": "a calculated one from the Alexandria database", "space_group": "R-3", "cell": {"a": 6.316, "c": 17.245}, "sites": [["Ag", "3a", 0, 0, 0], ["Re", "3b", 0, 0, 0.5], ["Cl", "18f", 0.0159, 0.3107, 0.4224]]}}, "notes_on_the_results": {"notes": ["Through its 6 Cl, Ag shares corners with 6 Re. Through its 6 Cl, Re shares corners with 6 Ag.", "The Re ions lie on a symmetry axis and, by a rough count from the net moment, may have their d level partly filled. Uniform strains that split it led to no clearly lower state, but no run started from a Jahn–Teller distortion that alternates from ion to ion. So r²SCAN could have missed a gap that needs such a distortion, or an order of the orbitals or charges."]}, "run_times": {"relaxation_and_ground_state": ["The learned potential PET-MAD, first guess at the structure, which DFT may not use (8 atoms): 18 s on 4 vCPUs (AMD EPYC).", "r²SCAN single point, 12 runs: from 6 s (8 atoms, 100 k-points, light settings) to 38 s (16 atoms, 50 k-points, spin-polarised, light settings) on 4 vCPUs (Intel Xeon), summing to 4.0 min.", "r²SCAN single point, 10 runs (spin-polarised): from 6 s (16 atoms, 64 k-points, light settings) to 2.8 min (32 atoms, 128 k-points) on 16 vCPUs, summing to 8.2 min.", "r²SCAN relaxation, 2 runs (spin-polarised): 14 s (8 atoms, 6×6×6 k-mesh, 6 steps) and 51 s (16 atoms, 108 k-points, 9 steps) on 16 vCPUs.", "r²SCAN single point with band energies, 3 runs (8 atoms, 8×8×8 k-mesh, spin-polarised): from 16 s (bands at 30 k-points) to 25 s (bands at 246 k-points) on 16 vCPUs (Intel Xeon), summing to 61 s.", "r²SCAN single point with density of states (8 atoms, 100 k-points, 800-point k-mesh for the density of states, spin-polarised): 16 s on 16 vCPUs (Intel Xeon).", "r²SCAN+SOC single point with density of states (8 atoms, 100 k-points, 800-point k-mesh for the density of states): 31 s on 16 vCPUs (Intel Xeon).", "Together these used 3.2 vCPU-hours."]}}